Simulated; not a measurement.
{"formula": "KB6", "space_group": "Pm-3m", "property": "relaxed structure and ground state", "method": {"name": "PBE", "program": "VASP 6.6.1", "in_general": "The crystal is relaxed with density functional theory in VASP, a plane-wave PAW code, using PBE, a GGA functional, with spin. DFT starts from a learned potential's guess (PET-MAD or PET-OMat) where that lies near the starting structure, and from the starting structure too where the guess goes far. A few collinear magnetic orders are tried wherever a moment survives, and the relaxation keeps the starting symmetry unless such an order lowers it. All this is at 0 K, for perfectly ordered crystals, without zero-point energy, spin–orbit coupling, a Hubbard U or long-range dispersion forces. VASP gives the energies, forces and stresses, and our own optimiser moves the atoms and the cell, with the stress corrected for the finite cutoff."}, "structure": {"cell": {"a": 4.223}, "sites": [["K", "1a", 0, 0, 0], ["B", "6f", 0.1991, 0.5, 0.5]], "relaxed_in": "PBE", "starting_structure": "a calculated one from the Materials Project", "before_relaxation": {"space_group": "Pm-3m", "cell": {"a": 4.212}, "sites": [["K", "1a", 0, 0, 0], ["B", "6f", 0.1989, 0.5, 0.5]]}}, "values": {"volume_Å3_per_atom": 10.76, "density_g_per_cm3": 2.29, "formation_energy_eV_per_atom": -0.03, "band_gap_eV": 0.0, "magnetic_order": "none"}, "notes_on_the_results": {"notes": ["Relaxed KB₆: space group Pm-3m, 7 atoms in the primitive cell, 10.76 Å³ per atom, 2.29 g/cm³", "Neighbours: K has 24 B at 3.10 Å. B has 5 B (1 at 1.68 and 4 at 1.80 Å) and 4 K at 3.10 Å.", "Formation energy: −0.030 eV per atom, from bcc K (space group Im-3m) and α-rhombohedral B (space group R-3m).", "Magnetism: no moments survive from a start with parallel spins.", "Band gap (PBE): none, so it is a metal. The density of states at the Fermi level, averaged over about 0.1 eV, is 0.19 per eV per atom."]}, "run_times": {"this_calculation": ["VASP, PBE single point, 2 runs (7 atoms): 12 s (686 k-points) and 20 s (54 k-points, spin-polarised, light settings) on 16 vCPUs (AMD EPYC).", "The learned potential PET-OMat, finite-difference Hessian to precondition DFT's relaxation (7 atoms): 13 s on 4 vCPUs (Intel Xeon).", "VASP, PBE relaxation (7 atoms, 256 k-points, 2 steps): 12 s on 16 vCPUs (Intel Xeon).", "VASP, PBE single point with band energies (7 atoms, 686 k-points, bands at 78 k-points): 15 s on 16 vCPUs (AMD EPYC).", "Together these used 17 vCPU-minutes."]}}